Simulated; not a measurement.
{"formula": "MnSnF4", "space_group": "C2/c", "property": "refractive index and optical absorption", "method": {"name": "r²SCAN+U by independent particles, moved to HSE06's gap, without excitons, local fields, phonons or spin–orbit coupling", "program": "dft", "known_error": "We have no test on magnets, and in our tests on 54 other crystals with direct gaps over 1.2 eV, it missed the refractive index measured below the gap by 3% on average."}, "notes": ["In a magnet one shift for all transitions is crude, and those within an ion's own shell, which colour many such crystals, are missing.", "The onsets share the error of HSE06's gap. We have no test on such salts of divalent manganese, and in our tests on ten ionic halides without moments, to which it gave 4 to 6 eV, HSE06 was 1.1 to 2.6 eV narrower than the measured band gap.", "Coordinates of k are in the reciprocal axes of the conventional cell.", "The remaining notes are on the crystal's structure and ground state.", "In our tests on five chlorides and bromides, the gap in r²SCAN with a U was up to 1.5 eV too narrow. We have tested no fluoride, whose gap may be several eV too narrow.", "r²SCAN+U can choose the wrong magnetic order, or give one to a crystal that really has none."], "caution": "The crystal's structure or ground state is in some doubt; see the notes after the results.", "structure": {"cell": {"a": 11.993, "b": 5.635, "c": 5.59, "beta": 111.12}, "sites": [["Mn", "4e", 0, 0.198, 0.25], ["Sn", "4c", 0.25, 0.25, 0], ["F", "8f", 0.1106, 0.0509, 0.6147], ["F", "8f", 0.1274, 0.4305, 0.2223]], "relaxed_in": "r²SCAN+U (U = 1.7 eV on Mn)", "starting_structure": "a calculated one from the Alexandria database"}, "values": {"refractive_index_at_long_wavelengths": 1.76, "electronic_permittivity": 3.08, "refractive_index_at_589_nm": 1.8, "refractive_index_at_589_nm_by_polarisation": {"at 32° from c": 1.79, "along b": 1.8, "at 11° from a": 1.8}, "birefringence_at_long_wavelengths": 0.014, "birefringence_at_589_nm": 0.015, "abbe_number": 26, "onset_of_direct_absorption_at_1_per_μm_eV": 4.9, "onset_above_band_gap_eV": 0.85, "onset_of_direct_absorption_at_10_per_μm_eV": 5.14, "direct_absorption_at_589_nm_per_μm": 0, "efficiency_of_an_ideal_solar_cell_0.5_μm_thick_by_direct_absorption_percent": 0.0}, "ground_state": {"method": "r²SCAN+U", "program": "dft", "energy_above_hull_meV_per_atom": 94, "magnetic_order": "antiferromagnetic"}, "notes_on_the_results": {"notes": ["Every transition is moved up by 0.84 eV, which makes the least direct gap 4.05 eV, as in HSE06. That is also its band gap.", "The transition across r²SCAN+U's least direct gap, at the zone-boundary point k = (1, 0, 0), is forbidden or nearly so: its Kane energy 2|p|²/m is under 0.01 eV. The first transition at that point whose mean Kane energy is 1 eV or more lies 1.18 eV higher.", "Direct absorption that is under 1 per μm, but can still matter in a thick piece, begins at the least direct gap of 4.05 eV.", "Some polarisation reaches 1 per μm at 4.52 eV, and at 4.97 eV all of them do, a spread of 0.44 eV. The first polarisation lies nearly perpendicular to the bc plane and the last along c, 87° apart.", "Up to 11 eV, the mean ε₂, smoothed by 0.1 eV, has a peak of 4.6 at 5.7 eV.", "The remaining notes are on the crystal's structure and ground state.", "Another structure of this formula, one from Alexandria in space group P-1, lies 76 meV per atom below the crystal."]}, "run_times": {"this_property": ["HSE06 single point with band energies (12 atoms, 32 k-points, bands at 4 k-points, spin-polarised): 44 s on 16 vCPUs (Intel Xeon).", "r²SCAN+U single point with independent-particle optics (12 atoms, 216 k-points, 108-point k-mesh for the optics, 105 bands, k·p interpolation between the k-points, spin-polarised): 77 s on 16 vCPUs (Intel Xeon).", "r²SCAN+U single point with independent-particle optics (12 atoms, 216 k-points, 1 k-point for the optics, 30 empty bands, spin-polarised): 47 s on 16 vCPUs (Intel Xeon).", "Together these used 45 vCPU-minutes."]}}